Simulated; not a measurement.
{"formula": "RuRh6Zn", "space_group": "P4/mmm", "property": "plasma frequency and Fermi velocity", "method": {"name": "r²SCAN", "program": "The DFT code and BoltzTraP2 26.3.1", "known_error": "In our tests on 28 metals, its plasma frequencies missed the measured ones by 13% in the median and were mostly too high, most of all in the magnets Fe and FeSn, at 1.7 and 2.6 times the measured."}, "notes": ["BoltzTraP2 interpolated the bands from 1105 irreducible k-points. The sums over the Fermi surface are at 300 K, without spin–orbit coupling. The plasma frequency is Drude's, unscreened. All electrons are taken to have one mean free path λ, which isn't calculated. Correlations that make electrons heavier are left out."], "values": {"plasma_frequency_eV": 5.53, "rms_fermi_velocity_1e5_m_per_s": 4.19, "resistivity_times_mean_free_path_1e-16_ohm_m2": 7.28, "lowest_plasma_frequency_eV": 3.91, "highest_plasma_frequency_eV": 6.18, "resistivity_times_mean_free_path_along_best_axis_1e-16_ohm_m2": 5.84, "resistivity_times_mean_free_path_along_worst_axis_1e-16_ohm_m2": 14.4}, "structure": {"cell": {"a": 3.79, "c": 7.606}, "sites": [["Ru", "1a", 0, 0, 0], ["Rh", "1c", 0.5, 0.5, 0], ["Rh", "1d", 0.5, 0.5, 0.5], ["Rh", "4i", 0, 0.5, 0.2459], ["Zn", "1b", 0, 0, 0.5]], "relaxed_in": "r²SCAN", "starting_structure": "a calculated one from the Alexandria database"}, "ground_state": {"method": "r²SCAN", "program": "dft", "energy_above_hull_meV_per_atom": 21, "magnetic_order": "none"}, "notes_on_the_results": {"notes": ["The plasma frequency is 6.18 eV in the ab plane and 3.91 along c, with a root mean square of 5.53. On their own k-mesh, these sums have 0.91 states per eV and atom at the Fermi level.", "The resistivity times λ is 5.84 × 10⁻¹⁶ Ω m² in the ab plane and 14.4 along c, with a harmonic mean of 7.28."]}, "run_times": {"this_property": ["r²SCAN single point with band energies, 2 runs (8 atoms, 432 k-points): 18 s (bands at 75 k-points) and 25 s (bands at 175 k-points) on 4 vCPUs (AMD EPYC).", "r²SCAN single point with band energies, 5 runs (8 atoms, 432 k-points): from 9 s (bands at 320 k-points) to 18 s (bands at 1,105 k-points) on 16 vCPUs (AMD EPYC), summing to 65 s.", "BoltzTraP2, band interpolation and Boltzmann transport, 4 runs (8 atoms, 11 bands): from 11 s (75 irreducible k-points) to 15 s (450 irreducible k-points) on 4 vCPUs, summing to 50 s.", "Together these used 24 vCPU-minutes."]}}